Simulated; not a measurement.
{"subject": "a clean grain boundary", "material": "Hf (hcp)", "boundary": "(32-52) twin boundary", "method": "Plane-wave PAW DFT in our DFT code, at 0 K, without vibrations or spin–orbit coupling. The cell is a periodic bicrystal of 80 atoms, with two equivalent boundaries about 12 Å apart. r²SCAN relaxed its atoms (to 0.01 eV/Å, from a shaken start in place of the program's test for saddles) and its third vector, with the other two held at r²SCAN's bulk lattice. The boundary's energy is the bicrystal's excess over the perfect crystal, on the same k-points in the plane. The work of separation is the energy to part one boundary into two faces in the same repeat, so it has no plastic work and no larger reconstruction. The faces are as the cut leaves them, and may keep part of the boundary. r²SCAN relaxed the faces on a coarser mesh, and their energy is on the bicrystal's. The values in PBEsol and RPBE are single points on r²SCAN's structures, scaled evenly to each method's own bulk volume. The bicrystal's mesh has 48 k-points, a Gaussian smearing of 0.15 eV is extrapolated to none, and the smooth cutoff's middle is 450 eV in r²SCAN, 450 eV in PBEsol and 450 eV in RPBE. The search for lower electronic states was on for these energies.", "search": "Potentials only proposed the structures. 11,843 trials, many with annealing, varied the grains' slide and the boundary's number of atoms, in repeats of up to 2 coincidence cells. Most ran on the learned potential NEP89, and the learned potential PET-MAD ranked the best. The first two searches, which were independent, ended on the same energy. r²SCAN relaxed 5 candidates, and this is the lowest that ended soundly, or the simplest within 0.003 J/m² plus 0.7% of it. The cut is the weakest that the potential found among 81 flat and wavy ones, with the two weakest compared in r²SCAN.", "lab_check": "This sort missed its lab check, of clean boundaries in metals. The median of three of our higher-energy boundaries stood for a polycrystal. The energies were measured hot, and ours are at 0 K. Works of separation are unchecked.", "our_tests": "These are of samples from all our crystals. Of 62 boundaries searched again, about three times as long and from other seeds, 4 fell by 3 to 5% in energy and no other by over 1%. In 30, grains 1.7 times as thick changed the energy by 1.3% on average (at most 6.5%), and the excess volume by 0.03 Å (10% of its mean). Relaxing 13 again, with no symmetry and the program's own tolerances and test for saddles, left 12 within 0.5%, while one grain of the other transformed. On six, VASP's r²SCAN was within 3% of our DFT code's in the work of separation, and in the energy within 4%, or 0.003 J/m² for a twin of 0.02.", "doubts": ["Some of these results are doubtful; see the notes after them."], "geometry": {"relation": "The upper grain is the lower one turned by 180° about the boundary's normal.", "disorientation_deg": 31, "lower_grain's_directions": {"x": "[-12-1-3]"}, "r²SCAN_lattice_constants_A": [3.198, 3.198, 5.047], "in_series": ["twins by 180° about the boundary's normal"]}, "boundary_energy_J_m2": {"r²SCAN": 0.942, "PBEsol": 0.844, "RPBE": 0.859}, "work_of_separation_J_m2": {"r²SCAN": 3.33, "PBEsol": 3.46, "RPBE": 2.82}, "agreement": "The methods agree on the sign of the boundary's energy, and span 10% of r²SCAN's value. The methods agree on the sign of the work of separation, and span 19% of r²SCAN's value.", "r²SCAN_plain_faces": {"about": "r²SCAN relaxed the perfect crystal's slab, 14 Å thick or more and in its smallest repeat, at the flat cut on this plane that the potential found weakest. Where the grains' planes differ, it's the mean of their two slabs. The work to those faces is the work of that cleaving less the boundary's energy.", "work_of_cleaving_the_perfect_crystal_J_m2": 4.18, "work_of_separation_to_those_faces_J_m2": 3.23}, "r²SCAN_form": {"about": "A bond joins atoms within 3.84 Å. An atom is disturbed if its nearest shells, of twelve or more atoms, lie, as a root mean square, over a tenth of the shortest bond from their places in either grain. A hole's radius is the distance from its middle to the nearest nucleus. Counts are for one boundary.", "excess_volume_A3_per_A2": 0.02, "repeat_in_coincidence_cells": 1, "repeat's_area_A2": 72.6, "the_boundary's_plane_is": "a glide plane", "disturbed_atoms_per_nm2": 30.3, "net_bonds_missing_per_nm2": -5.5, "bonds_cut_in_separation_per_nm2": 45.5, "shortest_distances_A": {"bicrystal": {"Hf–Hf": 2.81}, "bulk": {"Hf–Hf": 3.13}}, "roomiest_hole's_radius_A": {"bicrystal": 2.24, "bulk": 2.24}}, "r²SCAN_sites": {"about": "The 12 most disturbed of the boundary's unlike sites, and then the bulk's.", "columns": ["element", "height_over_the_boundary_A", "in_each_repeat", "bonds", "shortest_bond_A", "mean_bond_A", "voronoi_volume_A3"], "rows": [["Hf", 0.65, 2, 12, 2.81, 3.13, 20.7], ["Hf", 0.42, 2, 13, 2.96, 3.27, 23.1], ["Hf", 0.33, 2, 12, 2.92, 3.17, 22.2], ["Hf", 2.17, 2, 13, 2.85, 3.25, 22.3], ["Hf", 3.3, 2, 11, 2.81, 3.1, 21.5], ["Hf", 1.08, 2, 13, 3.03, 3.28, 23.6], ["Hf", 1.05, 2, 13, 2.92, 3.19, 21.6], ["Hf", 2.89, 2, 13, 3.05, 3.27, 24.0], ["Hf", 2.11, 2, 12, 3.01, 3.23, 23.6], ["Hf", 1.94, 2, 12, 3.0, 3.15, 21.9], ["Hf", 4.1, 2, 12, 2.85, 3.21, 22.6], ["Hf", 5.17, 2, 12, 3.0, 3.19, 22.6], ["Hf", "bulk", null, 12, 3.13, 3.16, 22.4]]}, "r²SCAN_other_forms": [{"repeat_in_coincidence_cells": 1, "boundary_energy_J_m2": 0.932, "excess_volume_A3_per_A2": 0.04}, {"repeat_in_coincidence_cells": 1, "boundary_energy_J_m2": 0.939, "excess_volume_A3_per_A2": 0.03}], "r²SCAN_structure": {"about": "The relaxed bicrystal, in Cartesian Å. One boundary lies at z = 12.35, and the other at about 0.", "cell": [[5.975, 0.0, 0.0], [0.874, 12.144, 0.0], [0.0, 0.0, 24.693]], "atoms": ["Hf 4.37 0.47 0.33", "Hf 2.80 7.68 0.42", "Hf 1.05 5.22 0.65", "Hf 2.86 2.86 1.05", "Hf 1.17 10.16 1.08", "Hf 5.98 2.53 1.94", "Hf 4.27 9.70 2.11", "Hf 4.53 5.45 2.17", "Hf 2.17 0.36 2.69", "Hf 0.56 7.64 2.89", "Hf 1.83 4.71 3.30", "Hf 6.04 12.06 3.45", "Hf 3.52 7.29 4.10", "Hf 3.87 2.66 4.12", "Hf 2.14 10.01 4.37", "Hf 0.89 2.26 4.92", "Hf 5.15 9.58 5.17", "Hf 5.49 5.08 5.17", "Hf 3.00 0.21 5.78", "Hf 1.27 7.51 6.11", "Hf 2.59 4.63 6.23", "Hf 0.86 11.94 6.56", "Hf 4.35 7.06 7.17", "Hf 4.69 2.57 7.18", "Hf 2.97 9.88 7.42", "Hf 1.72 2.13 7.98", "Hf 5.96 9.48 8.22", "Hf 6.31 4.85 8.24", "Hf 3.80 0.08 8.90", "Hf 2.03 7.43 9.04", "Hf 3.30 4.50 9.46", "Hf 1.69 11.78 9.65", "Hf 5.30 6.69 10.18", "Hf 5.57 2.45 10.24", "Hf 3.85 9.61 10.41", "Hf 2.69 1.98 11.26", "Hf 1.00 9.28 11.29", "Hf 2.81 6.92 11.69", "Hf 1.07 4.46 11.93", "Hf 5.46 11.68 12.02", "Hf 2.48 11.68 12.68", "Hf 4.05 4.46 12.77", "Hf 5.80 6.92 13.00", "Hf 3.99 9.28 13.40", "Hf 5.68 1.98 13.43", "Hf 0.87 9.61 14.29", "Hf 2.58 2.45 14.45", "Hf 2.32 6.69 14.52", "Hf 4.68 11.78 15.04", "Hf 6.29 4.50 15.23", "Hf 5.02 7.43 15.65", "Hf 0.81 0.08 15.80", "Hf 3.32 4.85 16.45", "Hf 2.98 9.48 16.47", "Hf 4.71 2.13 16.71", "Hf 5.96 9.88 17.27", "Hf 1.70 2.57 17.52", "Hf 1.36 7.06 17.52", "Hf 3.85 11.94 18.13", "Hf 5.58 4.63 18.46", "Hf 4.26 7.51 18.58", "Hf 5.99 0.21 18.91", "Hf 2.50 5.08 19.52", "Hf 2.16 9.58 19.52", "Hf 3.88 2.26 19.77", "Hf 5.13 10.01 20.32", "Hf 0.89 2.66 20.57", "Hf 0.54 7.29 20.59", "Hf 3.05 12.06 21.24", "Hf 4.82 4.71 21.39", "Hf 3.55 7.64 21.80", "Hf 5.16 0.36 22.00", "Hf 1.55 5.45 22.52", "Hf 1.28 9.70 22.59", "Hf 2.99 2.53 22.75", "Hf 4.16 10.16 23.61", "Hf 5.84 2.86 23.64", "Hf 4.04 5.22 24.04", "Hf 5.78 7.68 24.27", "Hf 1.39 0.47 24.36"]}, "notes_on_the_results": {"doubts": ["Few or none of the search's random starts led straight to this form, so a lower one may well exist.", "With all its atoms free, the cleaved cell's thin grains or its second boundary changed, and r²SCAN's work of separation was 2.29 J/m². So the half of it around that boundary was held, which can leave the work a few per cent high.", "On the final mesh the cleaved cell has a force of 0.6 eV/Å left, counting its held atoms.", "The grains are distorted even in their middles (an atom's neighbours lie up to 0.28 Å from their places), so the two boundaries interact. ", "Its other forms may differ from it only in their grains' thickness.", "55% of the cell's atoms fit neither grain, so this is a wide layer, perhaps of another phase, whose energy needn't be a sharp boundary's and may depend on the cell.", "In r²SCAN and RPBE the cleaved cell is spin-polarised."]}, "run_times": ["search for the boundary's low forms, on the learned potential NEP89 (in LAMMPS) and the learned potential PET-MAD, 4 runs: 958 to 1,171 s each on 16 vCPUs (AMD EPYC, Intel Xeon).", "r²SCAN relaxation of the bulk, in our DFT code (2 atoms): 24 s on 16 vCPUs (AMD EPYC).", "r²SCAN relaxation of one form of the boundary, with single points of it and of the perfect crystal, in our DFT code, 4 runs (80 to 90 atoms): 1,614 to 3,509 s each on 16 vCPUs (AMD EPYC, Intel Xeon).", "r²SCAN relaxation of one form of the boundary, with single points of it and of the perfect crystal, in our DFT code (178 atoms): 3,520 s on 32 vCPUs (Intel Xeon).", "r²SCAN single points of the bicrystal and the perfect crystal, in our DFT code, 3 runs (80 to 90 atoms): 81 to 92 s each on one H100.", "search for the weakest cut, on the learned potential PET-MAD, 2 runs (80 atoms): 46 to 220 s each on 16 vCPUs (AMD EPYC, Intel Xeon).", "r²SCAN relaxation and single point of the cleaved cell, in our DFT code, 4 runs (46 to 80 atoms): 169 to 490 s each on one H100.", "PBEsol relaxation of the bulk, in our DFT code (2 atoms): 19 s on 16 vCPUs (AMD EPYC).", "PBEsol single points of the bicrystal and the perfect crystal, in our DFT code (80 atoms): 35 s on one H100.", "PBEsol single point of the cleaved cell, in our DFT code (80 atoms): 45 s on one H100.", "RPBE relaxation of the bulk, in our DFT code (2 atoms): 31 s on 16 vCPUs (Intel Xeon).", "RPBE single points of the bicrystal and the perfect crystal, in our DFT code (80 atoms): 50 s on one H100.", "RPBE single point of the cleaved cell, in our DFT code (80 atoms): 119 s on one H100.", "search for the perfect crystal's weakest flat cut, on the learned potential PET-MAD (46 atoms): 23 s on 8 vCPUs (Intel Xeon)."]}